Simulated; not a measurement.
{"formula": "Os2OCl8", "space_group": "C2/m", "property": "Bader charges", "method": {"name": "r²SCAN+rVV10, with Bader's analysis of the density", "program": "our DFT code", "known_error": "In our tests on over 100 crystals, our DFT code's and VASP's mean charges of an element differed by 0.01 e in the median, and by about 0.3 e at most, in perchlorates, where our DFT code's match a calculation with all the electrons."}, "notes": ["Sites are numbered by element in the order of the structure's list, and are given only where an element's atoms differ by 0.05 e or more.", "A Bader charge is not an oxidation state: in a salt it's usually smaller, and in an alloy it also counts how the atoms share the space.", "Our own script averages the atoms' charges, and gives any maximum of the density on a bond between two like atoms of a non-metal or metalloid to those atoms.", "The values leave out spin–orbit coupling.", "The remaining notes are on the crystal's structure and ground state.", "Without a U, the gap in r²SCAN+rVV10 of a compound with moments on an open d shell can be several times too narrow.", "The magnetic orders were compared without spin–orbit coupling, which is strong on Os, and can change which is lowest.", "r²SCAN+rVV10 can choose the wrong magnetic order, or give one to a crystal that really has none."], "caution": "The crystal's structure or ground state is in some doubt; see the notes after the results.", "values": {"mean_charges_e": {"Os": 1.83, "O": -0.82, "Cl": -0.35}, "charges_of_unlike_sites_e": {"Cl1": -0.38, "Cl2": -0.31, "Cl3": -0.37}, "mean_basin_volumes_Å3": {"Os": 12.7, "O": 12.6, "Cl": 28.9}}, "structure": {"cell": {"a": 10.631, "b": 7.848, "c": 6.565, "beta": 96.78}, "sites": [["Os", "4i", 0.0748, 0, 0.2636], ["O", "2a", 0, 0, 0], ["Cl", "4i", 0.1382, 0, 0.6261], ["Cl", "4i", 0.2775, 0, 0.2006], ["Cl", "8j", 0.0721, 0.2906, 0.2797]], "relaxed_in": "r²SCAN+rVV10", "starting_structure": "a calculated one from the Alexandria database"}, "ground_state": {"method": "r²SCAN+rVV10", "program": "our DFT code", "energy_above_hull_meV_per_atom": 25, "magnetic_order": "antiferromagnetic"}, "notes_on_the_results": {"notes": ["The remaining notes are on the crystal's structure and ground state.", "Another structure of this formula, one from Alexandria in space group P-1, lies 12 meV per atom below the crystal."]}, "run_times": {"this_property": ["Our DFT code, r²SCAN+rVV10 single point with Bader charges (22 atoms, 75 k-points, spin-polarised): 34 s on 16 vCPUs (AMD EPYC)."]}}